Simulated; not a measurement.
{"formula": "Ca3Co2Sn7", "space_group": "Cmmm", "property": "Bader charges", "method": {"name": "r²SCAN, with Bader's analysis of the density", "program": "our DFT code", "known_error": "In our tests on over 100 crystals, our DFT code's and VASP's mean charges of an element differed by 0.01 e in the median, and by about 0.3 e at most, in perchlorates, where our DFT code's match a calculation with all the electrons."}, "notes": ["Sites are numbered by element in the order of the structure's list, and are given only where an element's atoms differ by 0.05 e or more.", "A Bader charge is not an oxidation state: in a salt it's usually smaller, and in an alloy it also counts how the atoms share the space.", "Our own script averages the atoms' charges, and gives any maximum of the density on a bond between two like atoms of a non-metal or metalloid to those atoms.", "Electrons between the atoms, as in an electride, count as an atom's unless the density has a maximum there.", "The values leave out spin–orbit coupling.", "The remaining notes are on the crystal's structure and ground state.", "r²SCAN puts the magnetic metals Cr, Fe and Co too low in energy beside many of their compounds, so one that has been made can seem unstable, most of all where that element is among its competing phases. r²SCAN puts grey tin, the reference for Sn, about 0.1 eV per atom too far below white tin, the metal (against the real difference in Mehl et al., arXiv:2010.07168). So a metal's formation energy can be about 0.1 eV too high for each Sn atom, as our fit to measured intermetallics also finds, with a wide scatter. That changes its energy above the hull only where elemental Sn is a competing phase."], "caution": "The crystal's structure or ground state is in some doubt; see the notes after the results.", "values": {"mean_charges_e": {"Ca": 1.37, "Co": -0.58, "Sn": -0.42}, "charges_of_unlike_sites_e": {"Ca1": 1.32, "Ca2": 1.4, "Sn1": -0.53, "Sn2": -0.77, "Sn3": -0.23, "Sn4": -0.22}, "mean_basin_volumes_Å3": {"Ca": 14.9, "Co": 17.3, "Sn": 29.8}}, "structure": {"cell": {"a": 4.591, "b": 27.288, "c": 4.595}, "sites": [["Ca", "2a", 0, 0, 0], ["Ca", "4j", 0, 0.3157, 0.5], ["Co", "4i", 0, 0.1272, 0], ["Sn", "2c", 0.5, 0, 0.5], ["Sn", "4i", 0, 0.2172, 0], ["Sn", "4i", 0, 0.4094, 0], ["Sn", "4j", 0, 0.0889, 0.5]], "relaxed_in": "r²SCAN", "starting_structure": "a calculated one, made by putting other elements into a structure from the Materials Project or the Crystallography Open Database and relaxing it with the learned potential PET-OMat"}, "ground_state": {"method": "r²SCAN", "program": "our DFT code", "energy_above_hull_meV_per_atom": 80, "magnetic_order": "antiferromagnetic", "kind_of_order_is_decided_in_this_method": false}, "notes_on_the_results": {"notes": ["The remaining notes are on the crystal's structure and ground state.", "The magnetic order is undecided, since the lowest states are too close to rank with confidence. DFT often gives a metal weak moments that the real one lacks, so this one's may not be real."]}, "run_times": {"this_property": ["Our DFT code, r²SCAN single point with Bader charges (24 atoms, 240 k-points, spin-polarised): 2.1 min on 16 vCPUs (AMD EPYC)."]}}